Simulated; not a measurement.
{"formula": "C14H9ClN2", "space_group": "P2_1", "property": "relaxed structure and formation energy", "method": {"name": "r²SCAN+rVV10", "program": "dft", "known_error": "On molecular and organic crystals with hydrogen in our tests, none with a Hubbard U, it put 14 formation energies 0.1 eV per atom below their measured enthalpies, and made volumes 5% too small, on average. Its competing phases and elements may have used any of our builds. Put on one zero, their energies agreed within 0.13 meV per atom in nine of ten, but about one magnetic run in fifty ended in another state."}, "notes": ["The hull is built from a list of measured and predicted phases of these elements, in the same method. Most of those were relaxed by a learned potential and then loosely by DFT, which in a few left the potential's cell as it was.", "The formation energy leaves out zero-point energy, which matters with so much hydrogen.", "The cohesive energy is relative to free atoms, and not to free molecules.", "An organic compound can lie far above the hull and still keep, since its bonds change only over high barriers.", "The groups are judged by their atoms' distances, and leave out bonds to metals.", "A label such as C1 counts that element's sites, in the structure's order.", "The formation energy is relative to graphite, H₂ molecules, N₂ molecules and Cl₂ molecules.", "Our list of phases has no other structure of this formula, so none was compared.", "In a crystal of molecules, the gap in r²SCAN+rVV10 was typically 35 to 45% narrower than by G₀W₀ in our tests."], "values": {"formation_energy_eV_per_atom": 0.019, "energy_above_hull_meV_per_atom": 263, "cohesive_energy_eV_per_atom": 5.36, "band_gap_eV": 2.6, "gap_is_direct": false, "least_direct_gap_eV": 2.69, "density_g_per_cm3": 1.53, "volume_Å3_per_atom": 10.04, "magnetic_order": "none", "covalent_groups_of_non_metals_per_formula_unit": {"C14H9ClN2": 1}, "dimensions_of_bonding": 0, "is_polar": true, "nearest_neighbours_Å": {"C–H": 1.08, "C–N": 1.31, "C–C": 1.37, "C–Cl": 1.73}, "neighbours": {"C1": "1 H at 1.09 Å, 1 N at 1.31 Å and 1 C at 1.43 Å (N–C–C 123°)", "C2, C3 and C5": "1 N at 1.32 to 1.36 Å and 2 C at 1.41 to 1.47 Å", "C4, C6, C8, C9, C11, C12, C13 and C14": "1 H at 1.08 to 1.09 Å and 2 C at 1.37 to 1.41 Å (C–C–C 119 to 121°)", "C7": "3 C (2 at 1.40 and 1 at 1.47 Å)", "C10": "2 C at 1.37 and 1.41 Å (122° apart) and 1 Cl at 1.73 Å", "H1, H2, H3, H4, H5, H6, H7, H8 and H9": "1 C at 1.08 to 1.09 Å", "N1 and N2": "2 C at 1.31 to 1.36 Å (117 to 118° apart)", "Cl": "1 C at 1.73 Å"}, "lowest_mixture_of_other_formulas": [{"formula": "C", "share_of_atoms": 0.519}, {"formula": "NH4Cl", "space_group": "P-43m", "share_of_atoms": 0.231, "formation_energy_eV_per_atom": -0.706, "structure_is_from": "the Materials Project"}, {"formula": "NH3", "space_group": "P2_13", "share_of_atoms": 0.154, "formation_energy_eV_per_atom": -0.365, "structure_is_from": "the Materials Project"}, {"formula": "CH4", "space_group": "I-43m", "share_of_atoms": 0.096, "formation_energy_eV_per_atom": -0.258, "structure_is_from": "the Materials Project"}], "energy_above_that_mixture_meV_per_atom": 263}, "structure": {"cell": {"a": 9.313, "b": 4.698, "c": 12.283, "beta": 103.81}, "sites": [["C", "2a", 0.0224, 0, 0.3782], ["C", "2a", 0.0524, 0.7354, 0.8255], ["C", "2a", 0.0938, 0.9171, 0.2923], ["C", "2a", 0.0964, 0.8672, 0.9314], ["C", "2a", 0.1224, 0.8171, 0.7393], ["C", "2a", 0.205, 0.0705, 0.951], ["C", "2a", 0.2115, 0.6997, 0.312], ["C", "2a", 0.2333, 0.0277, 0.7599], ["C", "2a", 0.2551, 0.553, 0.4139], ["C", "2a", 0.273, 0.1487, 0.8646], ["C", "2a", 0.2831, 0.6371, 0.2267], ["C", "2a", 0.3663, 0.3489, 0.4291], ["C", "2a", 0.3936, 0.4335, 0.2422], ["C", "2a", 0.4359, 0.2879, 0.3436], ["H", "2a", 0.0429, 0.8081, 0.9974], ["H", "2a", 0.0541, 0.9047, 0.4612], ["H", "2a", 0.2032, 0.596, 0.4824], ["H", "2a", 0.2376, 0.1736, 0.0321], ["H", "2a", 0.2512, 0.7514, 0.1482], ["H", "2a", 0.2855, 0.0882, 0.6934], ["H", "2a", 0.3988, 0.2352, 0.508], ["H", "2a", 0.4481, 0.3898, 0.1753], ["H", "2a", 0.4779, 0.6277, 0.6448], ["N", "2a", 0.0552, 0.0357, 0.192], ["N", "2a", 0.0824, 0.6925, 0.6366], ["Cl", "2a", 0.4103, 0.4059, 0.8943]], "relaxed_in": "r²SCAN+rVV10", "before_relaxation": {"source": "a measured one from the Crystallography Open Database", "space_group": "P2_1", "cell": {"a": 9.551, "b": 4.768, "c": 12.5, "beta": 103.51}, "sites": [["C", "2a", 0.0213, 0, 0.3765], ["C", "2a", 0.0536, 0.7265, 0.8241], ["C", "2a", 0.0909, 0.9159, 0.292], ["C", "2a", 0.0971, 0.8541, 0.9285], ["C", "2a", 0.1215, 0.8079, 0.7398], ["C", "2a", 0.2034, 0.0519, 0.948], ["C", "2a", 0.2069, 0.7035, 0.3121], ["C", "2a", 0.2311, 0.0137, 0.7603], ["C", "2a", 0.2511, 0.5662, 0.4129], ["C", "2a", 0.2705, 0.1314, 0.8633], ["C", "2a", 0.2752, 0.6359, 0.2279], ["C", "2a", 0.3608, 0.367, 0.429], ["C", "2a", 0.3835, 0.4367, 0.2441], ["C", "2a", 0.4271, 0.302, 0.3445], ["H", "2a", 0.0415, 0.787, 0.9897], ["H", "2a", 0.0536, 0.909, 0.4587], ["H", "2a", 0.2046, 0.615, 0.4784], ["H", "2a", 0.2367, 0.156, 0.0267], ["H", "2a", 0.24, 0.745, 0.149], ["H", "2a", 0.2837, 0.078, 0.6949], ["H", "2a", 0.3932, 0.258, 0.5091], ["H", "2a", 0.4347, 0.39, 0.1791], ["H", "2a", 0.49, 0.642, 0.6442], ["N", "2a", 0.0524, 0.0296, 0.1934], ["N", "2a", 0.0813, 0.6881, 0.6381], ["Cl", "2a", 0.4042, 0.3816, 0.8925]]}}, "measured": ["Measured at an unlisted temperature: a = 9.551 Å, b = 4.768 Å, c = 12.500 Å and β = 103.51° (Le et al., Organic & Biomolecular Chemistry, 2024; COD 7159761). The relaxed volume is 5.7% smaller. In the measured cell, the relaxed fractional coordinates put every atom within 0.15 Å of its measured place."], "notes_on_the_results": {"notes": ["DFT reaches this structure both by itself and after a learned potential has taken the relaxation's first steps. No distortion of lower symmetry was looked for, except any that an order of spins or orbitals brings, so the crystal may be unstable against one.", "Its volume ends 6% smaller than in the measured structure from which it began. The calculation leaves out thermal and zero-point expansion.", "The strongest bonds, judged by their lengths, form separate C₁₄H₉N₂Cl groups, and the shortest contact between those is H–N at 2.33 Å. Between atoms other than H it is C–C at 3.34 Å.", "No moments survive from a start with parallel spins.", "The band gap is indirect, from a point near k = (0.29, 0.37, −0.53) to Γ. The least direct gap lies at a point near k = (0.13, 0, −0.52). Here k is in the reciprocal axes of the conventional cell."]}, "run_times": {"relaxation_and_ground_state": ["The learned potential PET-MAD, first guess at the structure, which DFT may not use (52 atoms): 27 s on 4 vCPUs (Intel Xeon).", "r²SCAN+rVV10 single point, 2 runs (52 atoms, 18 k-points, spin-polarised): 17 to 18 s each on 16 vCPUs (AMD EPYC).", "r²SCAN+rVV10 relaxation, 5 runs (52 atoms): from 12 s (18 k-points, 2 steps) to 32 s (18 k-points, 12 steps) on 16 vCPUs (AMD EPYC), summing to 1.8 min.", "r²SCAN+rVV10 single point with band energies, 3 runs (52 atoms, 18 k-points): from 22 s (bands at 55 k-points) to 25 s (bands at 58 k-points) on 16 vCPUs (AMD EPYC), summing to 71 s.", "Together these used 59 vCPU-minutes."]}}